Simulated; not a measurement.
{"formula": "Zr2CrAl3", "space_group": "P6_3/mmc", "property": "magnetic ground state among collinear orders", "method": {"name": "r²SCAN", "program": "dft", "known_error": "On metals of V to Ni other than oxides and halides in our tests, it told rightly whether a magnet has a net moment or is an antiferromagnet in 82 of 96, made strong magnets' net moments 14% too large on average, and gave moments to 13 of 22 that have no magnetic order. Its competing phases and elements may have used any of our builds. Put on one zero, their energies agreed within 0.13 meV per atom in nine of ten, but about one magnetic run in fifty ended in another state."}, "notes": ["The moments are spins alone, and a site's is that within a sphere whose radius is about 0.4 of its atom's shortest bond.", "The polarisation is averaged over about 0.1 eV.", "Moments that are too large can reverse the polarisation's sign, as they do in iron.", "r²SCAN puts the magnetic metals Cr, Fe and Co too low in energy beside many of their compounds, so one that has been made can seem unstable, most of all where that element is among its competing phases.", "In our tests r²SCAN made most magnetic metals' net moments too large, a few by over half. A weak moment can be several times too large, and even a large one may not be real."], "caution": "Some of these results are doubtful; see the notes after them.", "structure": {"cell": {"a": 5.343, "c": 8.597}, "sites": [["Zr", "4f", "1/3", "2/3", 0.0566], ["Cr", "2a", 0, 0, 0], ["Al", "6h", 0.8305, 0.661, 0.25]], "relaxed_in": "r²SCAN", "starting_structure": "a calculated one from the Alexandria database"}, "values": {"magnetic_order": "ferromagnetic", "kind_of_order_is_decided_in_this_method": true, "net_moment_μB_per_formula_unit": 2.37, "magnetisation_T": 0.26, "site_moments_μB": {"Zr": -0.38, "Cr": 3.15}, "spin_polarisation_at_fermi_level_percent": 17, "list_of_orders": [{"order": "parallel spins", "energy_meV_per_magnetic_atom": 0}, {"order": "spins opposed in none of the Cr–Cr pairs at 4.30 Å and 1/3 at 5.34 Å", "energy_meV_per_magnetic_atom": 27}, {"order": "spins opposed in half of the Cr–Cr pairs at 4.30 Å and none at 5.34 Å", "energy_meV_per_magnetic_atom": 64}, {"order": "spins opposed in none of the Cr–Cr pairs at 4.30 Å and 2/3 at 5.34 Å", "energy_meV_per_magnetic_atom": 89}, {"order": "spins opposed in all of the Cr–Cr pairs at 4.30 Å and none at 5.34 Å", "energy_meV_per_magnetic_atom": 155}]}, "ground_state": {"method": "r²SCAN", "program": "dft", "energy_above_hull_meV_per_atom": 9}, "notes_on_the_results": {"notes": ["By their coarse meshes of k-points, the list's energies can be several meV off.", "The opposed moments on Zr are too small to count in the order's name, and over 0.5 μB they would make it ferrimagnetic.", "This is the lowest state found from eight collinear starts. The list's distances and energies, per Cr, are from rougher runs with fewer k-points, on the structure relaxed from parallel spins. With the two compared states relaxed and with the full k-points, the best other state lies 13.9 meV per Cr higher. The best other state turns over less often than the simplest orders do, as with two layers up and two down, or unevenly, as with one spin in four. Against parallel spins, the lowest of the simplest lies at +76 meV per Cr with the full k-points. The list leaves out further states, from +161 up."]}}